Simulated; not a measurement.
{"series": "Ions by the loss of Br from PtBr(CO)ₙ, in the gas", "what_changes": "the number of CO ligands, n", "about": "These values are gathered from the members' own records, and the series may have further members that aren't given here. A pair of members is compared in the methods that have both. The methods disagree on it if two put it in opposite orders, each by more than any stated margin, and it's otherwise too close to tell if one is within that margin. Signs are counted likewise. A percentage is null where the mean size is within the margin. Agreement between methods doesn't show that they're right.", "quantities": [{"quantity": "the threshold at 0 K of dissociative attachment, with the electron on what is lost, in eV", "methods_and_checks": ["A threshold is the least energy that an electron has to bring for the parts at rest, with no barrier or resonance calculated, and a negative one means that the step gives out energy. Single points in PySCF, in a triple-zeta basis with diffuse functions (quadruple zeta for CCSD(T)), on ωB97X-D3(BJ) structures, with a shared spin–orbit shift and, unless the value is vertical, zero-point energy. A member may never have been made. Each ion has the lowest form that any start reached. Other isomers weren't searched for, and may lie lower. Thresholds of attachment aren't checked against measurements."], "members": [{"member": "e⁻ + PtBr → Pt + Br⁻", "note": "The singlet of Pt lies too close to its triplet to be sure of its spin.", "ωB97M-V": -0.34, "PBE0-D3(BJ)": -0.33, "r²SCAN-D4": -0.34, "B2GP-PLYP-D3(BJ)": -0.37, "CCSD(T)": -0.42}, {"member": "e⁻ + PtBr(CO) → Pt(CO) + Br⁻", "note": "The spin–orbit shift, which is only rough for a transition metal's ions, is 0.35 eV for this value.", "ωB97M-V": -0.49, "PBE0-D3(BJ)": -0.53, "r²SCAN-D4": -0.64, "B2GP-PLYP-D3(BJ)": -0.73, "CCSD(T)": -0.78}, {"member": "e⁻ + PtBr(CO)2 → Pt(CO)2 + Br⁻", "ωB97M-V": -1.62, "PBE0-D3(BJ)": -1.53, "r²SCAN-D4": -1.46, "B2GP-PLYP-D3(BJ)": -1.72, "CCSD(T)": -1.75}], "agreement": {"margin": 0.05, "all methods": {"on_each_member's_sign": {"agree": 3, "disagree": 0}, "on_each_pair's_order": {"agree": 3, "disagree": 0}}, "PBE0-D3(BJ) against ωB97M-V": {"on_each_member's_sign": {"agree": 3, "disagree": 0}, "on_each_pair's_order": {"agree": 3, "disagree": 0}, "mean_difference": 0.02, "mean_absolute_difference_as_percent_of_the_mean_size": 5.7, "mean_absolute_difference_in_changes_between_members_as_percent_of_their_mean_size": 10.2}, "r²SCAN-D4 against ωB97M-V": {"on_each_member's_sign": {"agree": 3, "disagree": 0}, "on_each_pair's_order": {"agree": 3, "disagree": 0}, "mean_difference": 0.00333, "mean_absolute_difference_as_percent_of_the_mean_size": 12.7, "mean_absolute_difference_in_changes_between_members_as_percent_of_their_mean_size": 24.2}, "B2GP-PLYP-D3(BJ) against ωB97M-V": {"on_each_member's_sign": {"agree": 3, "disagree": 0}, "on_each_pair's_order": {"agree": 3, "disagree": 0}, "mean_difference": -0.123, "mean_absolute_difference_as_percent_of_the_mean_size": 15.1, "mean_absolute_difference_in_changes_between_members_as_percent_of_their_mean_size": 16.4}, "CCSD(T) against ωB97M-V": {"on_each_member's_sign": {"agree": 3, "disagree": 0}, "on_each_pair's_order": {"agree": 3, "disagree": 0}, "mean_difference": -0.167, "mean_absolute_difference_as_percent_of_the_mean_size": 20.4, "mean_absolute_difference_in_changes_between_members_as_percent_of_their_mean_size": 16.4}}}, {"quantity": "the threshold at 0 K of dissociative ionisation, in eV", "methods_and_checks": ["A threshold is the least energy that an electron has to bring for the parts at rest, with no barrier or resonance calculated, and a negative one means that the step gives out energy. Single points in PySCF, in a triple-zeta basis with diffuse functions (quadruple zeta for CCSD(T)), on ωB97X-D3(BJ) structures, with a shared spin–orbit shift and, unless the value is vertical, zero-point energy. A member may never have been made. Each ion has the lowest form that any start reached. Other isomers weren't searched for, and may lie lower. The check that follows covers only the members that are marked as within it. On 16 measured thresholds of dissociative ionisation (of halomethanes, three hydrides and three carbonyls), ωB97M-V is off by a mean of 0.25 eV (2.1%), which passes the limit of 3% that was set beforehand, as do its trends."], "members": [{"member": "e⁻ + PtBr → Pt⁺ + Br + 2 e⁻", "note": "The spin–orbit shift, which is only rough for a transition metal's ions, is 0.19 eV for this value.", "ωB97M-V": 11.56, "PBE0-D3(BJ)": 11.92, "r²SCAN-D4": 12.17, "B2GP-PLYP-D3(BJ)": 11.78, "CCSD(T)": 11.7}, {"member": "e⁻ + PtBr(CO) → Pt(CO)⁺ + Br + 2 e⁻", "ωB97M-V": 11.62, "PBE0-D3(BJ)": 11.9, "r²SCAN-D4": 12.14, "B2GP-PLYP-D3(BJ)": 11.86, "CCSD(T)": 11.78}, {"member": "e⁻ + PtBr(CO)2 → Pt(CO)2⁺ + Br + 2 e⁻", "ωB97M-V": 10.32, "PBE0-D3(BJ)": 10.74, "r²SCAN-D4": 11.17, "B2GP-PLYP-D3(BJ)": 10.68, "CCSD(T)": 10.59}], "agreement": {"margin": 0.05, "all methods": {"on_each_member's_sign": {"agree": 3, "disagree": 0}, "on_each_pair's_order": {"agree": 2, "disagree": 0, "too_close_to_tell": 1}}, "PBE0-D3(BJ) against ωB97M-V": {"on_each_member's_sign": {"agree": 3, "disagree": 0}, "on_each_pair's_order": {"agree": 2, "disagree": 0, "too_close_to_tell": 1}, "mean_difference": 0.353, "mean_absolute_difference_as_percent_of_the_mean_size": 3.2, "mean_absolute_difference_in_changes_between_members_as_percent_of_their_mean_size": 10.8}, "r²SCAN-D4 against ωB97M-V": {"on_each_member's_sign": {"agree": 3, "disagree": 0}, "on_each_pair's_order": {"agree": 2, "disagree": 0, "too_close_to_tell": 1}, "mean_difference": 0.66, "mean_absolute_difference_as_percent_of_the_mean_size": 5.9, "mean_absolute_difference_in_changes_between_members_as_percent_of_their_mean_size": 25.4}, "B2GP-PLYP-D3(BJ) against ωB97M-V": {"on_each_member's_sign": {"agree": 3, "disagree": 0}, "on_each_pair's_order": {"agree": 3, "disagree": 0}, "mean_difference": 0.273, "mean_absolute_difference_as_percent_of_the_mean_size": 2.4, "mean_absolute_difference_in_changes_between_members_as_percent_of_their_mean_size": 10.8}, "CCSD(T) against ωB97M-V": {"on_each_member's_sign": {"agree": 3, "disagree": 0}, "on_each_pair's_order": {"agree": 3, "disagree": 0}, "mean_difference": 0.19, "mean_absolute_difference_as_percent_of_the_mean_size": 1.7, "mean_absolute_difference_in_changes_between_members_as_percent_of_their_mean_size": 10.0}}}, {"quantity": "the threshold at 0 K of dissociative attachment, with the electron on what remains, in eV", "methods_and_checks": ["A threshold is the least energy that an electron has to bring for the parts at rest, with no barrier or resonance calculated, and a negative one means that the step gives out energy. Single points in PySCF, in a triple-zeta basis with diffuse functions (quadruple zeta for CCSD(T)), on ωB97X-D3(BJ) structures, with a shared spin–orbit shift and, unless the value is vertical, zero-point energy. A member may never have been made. Each ion has the lowest form that any start reached. Other isomers weren't searched for, and may lie lower. Thresholds of attachment aren't checked against measurements."], "members": [{"member": "e⁻ + PtBr → Pt⁻ + Br", "note": "ωB97M-V is 0.44 eV from CCSD(T) for this value, so the main value is unsure. The spin–orbit shift, which is only rough for a transition metal's ions, is 0.13 eV for this value.", "ωB97M-V": 1.15, "PBE0-D3(BJ)": 1.03, "r²SCAN-D4": 0.91, "B2GP-PLYP-D3(BJ)": 0.89, "CCSD(T)": 0.71}, {"member": "e⁻ + PtBr(CO) → Pt(CO)⁻ + Br", "note": "ωB97M-V is 0.47 eV from CCSD(T) for this value, so the main value is unsure.", "ωB97M-V": 1.76, "PBE0-D3(BJ)": 1.59, "r²SCAN-D4": 1.41, "B2GP-PLYP-D3(BJ)": 1.31, "CCSD(T)": 1.29}, {"member": "e⁻ + PtBr(CO)2 → Pt(CO)2⁻ + Br", "ωB97M-V": 0.78, "PBE0-D3(BJ)": 0.67, "r²SCAN-D4": 0.68, "B2GP-PLYP-D3(BJ)": 0.63, "CCSD(T)": 0.66}], "agreement": {"margin": 0.05, "all methods": {"on_each_member's_sign": {"agree": 3, "disagree": 0}, "on_each_pair's_order": {"agree": 2, "disagree": 0, "too_close_to_tell": 1}}, "PBE0-D3(BJ) against ωB97M-V": {"on_each_member's_sign": {"agree": 3, "disagree": 0}, "on_each_pair's_order": {"agree": 3, "disagree": 0}, "mean_difference": -0.133, "mean_absolute_difference_as_percent_of_the_mean_size": 10.8, "mean_absolute_difference_in_changes_between_members_as_percent_of_their_mean_size": 6.1}, "r²SCAN-D4 against ωB97M-V": {"on_each_member's_sign": {"agree": 3, "disagree": 0}, "on_each_pair's_order": {"agree": 3, "disagree": 0}, "mean_difference": -0.23, "mean_absolute_difference_as_percent_of_the_mean_size": 18.7, "mean_absolute_difference_in_changes_between_members_as_percent_of_their_mean_size": 25.5}, "B2GP-PLYP-D3(BJ) against ωB97M-V": {"on_each_member's_sign": {"agree": 3, "disagree": 0}, "on_each_pair's_order": {"agree": 3, "disagree": 0}, "mean_difference": -0.287, "mean_absolute_difference_as_percent_of_the_mean_size": 23.3, "mean_absolute_difference_in_changes_between_members_as_percent_of_their_mean_size": 30.6}, "CCSD(T) against ωB97M-V": {"on_each_member's_sign": {"agree": 3, "disagree": 0}, "on_each_pair's_order": {"agree": 2, "disagree": 0, "too_close_to_tell": 1}, "mean_difference": -0.343, "mean_absolute_difference_as_percent_of_the_mean_size": 27.9, "mean_absolute_difference_in_changes_between_members_as_percent_of_their_mean_size": 35.7}}}]}